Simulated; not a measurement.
{"formula": "LaPdGe", "space_group": "P-6m2", "property": "Bader charges", "method": {"name": "r²SCAN, with Bader's analysis of the density", "program": "our DFT code", "known_error": "In our tests on over 100 crystals, our DFT code's and VASP's mean charges of an element differed by 0.01 e in the median, and by about 0.3 e at most, in perchlorates, where our DFT code's match a calculation with all the electrons."}, "notes": ["Sites are numbered by element in the order of the structure's list, and are given only where an element's atoms differ by 0.05 e or more.", "A Bader charge is not an oxidation state: in a salt it's usually smaller, and in an alloy it also counts how the atoms share the space.", "Our own script averages the atoms' charges, and gives any maximum of the density on a bond between two like atoms of a non-metal or metalloid to those atoms.", "Electrons between the atoms, as in an electride, count as an atom's unless the density has a maximum there."], "caution": "The crystal's structure or ground state is in some doubt; see the notes after the results.", "structure": {"cell": {"a": 4.463, "c": 11.802}, "sites": [["La", "1a", 0, 0, 0], ["La", "2g", 0, 0, 0.3323], ["Pd", "1d", "1/3", "2/3", 0.5], ["Pd", "2i", "2/3", "1/3", 0.1753], ["Ge", "1f", "2/3", "1/3", 0.5], ["Ge", "2h", "1/3", "2/3", 0.1516]], "relaxed_in": "r²SCAN", "starting_structure": "a calculated one from the Alexandria database"}, "values": {"mean_charges_e": {"La": 1.58, "Pd": -0.9, "Ge": -0.67}, "charges_of_unlike_sites_e": {"Ge1": -0.76, "Ge2": -0.63}, "mean_basin_volumes_Å3": {"La": 21.7, "Pd": 23.4, "Ge": 22.7}}, "ground_state": {"method": "r²SCAN", "program": "our DFT code", "energy_above_hull_meV_per_atom": 24, "magnetic_order": "none"}, "notes_on_the_results": {"notes": ["The remaining notes are on the crystal's structure and ground state.", "The crystal lies 24 meV per atom above another structure of this formula, one built by analogy with a form of PrPdGe, in space group Pnma."]}, "run_times": {"this_property": ["Our DFT code, r²SCAN single point with Bader charges (9 atoms, 605 k-points): 43 s on 4 vCPUs (Intel Xeon)."]}}